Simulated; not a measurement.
{"formula": "MnCuAs", "space_group": "Pnma", "property": "refractive index and optical absorption", "method": {"name": "r²SCAN by independent particles, moved to HSE06's gap, without excitons, local fields, phonons or spin–orbit coupling", "program": "dft", "known_error": "We have no test on magnets, and in our tests on 54 other crystals with direct gaps over 1.2 eV, it missed the refractive index measured below the gap by 3% on average."}, "notes": ["HSE06 can hold up moments and open a false gap in a compound that is really a metal, as many with one d electron or a mixed valence are.", "The onsets share the error of HSE06's gap. In our tests on 44 magnetic insulators of 3d metals, HSE06 missed the measured gap, mostly an edge of absorption, by 0.7 eV on average, and was usually too wide.", "Coordinates of k are in the reciprocal axes of the conventional cell.", "The remaining notes are on the crystal's structure and ground state.", "r²SCAN can choose the wrong magnetic order, or give one to a crystal that really has none."], "caution": "Some of these results are doubtful; see the notes after them.", "structure": {"cell": {"a": 6.554, "b": 3.845, "c": 7.22}, "sites": [["Mn", "4c", 0.0388, 0.25, 0.1768], ["Cu", "4c", 0.1182, 0.25, 0.5567], ["As", "4c", 0.2425, 0.25, 0.875]], "relaxed_in": "r²SCAN", "starting_structure": "a calculated one from the Materials Project"}, "values": {"refractive_index_at_long_wavelengths": 5.02, "electronic_permittivity": 25.2, "refractive_index_at_589_nm": 5.15, "refractive_index_at_589_nm_by_polarisation": {"along a": 5.91, "along b": 4.75, "along c": 4.7}, "birefringence_at_long_wavelengths": 0.6, "birefringence_at_589_nm": 1.215, "abbe_number": null, "onset_of_direct_absorption_at_1_per_μm_eV": 0.64, "onset_above_band_gap_eV": 0.27, "onset_of_direct_absorption_at_10_per_μm_eV": 1.06, "direct_absorption_at_589_nm_per_μm": 61, "efficiency_of_an_ideal_solar_cell_0.5_μm_thick_by_direct_absorption_percent": 7.3}, "ground_state": {"method": "r²SCAN", "program": "dft", "energy_above_hull_meV_per_atom": 49, "magnetic_order": "antiferromagnetic"}, "notes_on_the_results": {"notes": ["Every transition is moved up by 0.48 eV, which makes the least direct gap 0.64 eV, as in HSE06. The band gap in HSE06 is 0.37 eV, and without phonons nothing is absorbed between the two.", "The transition across r²SCAN's least direct gap, at a point near k = (0.37, 0, 0), is weak: its Kane energy 2|p|²/m is 0.62 eV, as a mean over polarisations (0.00 along a, 1.9 along b and 0.00 along c). The first transition at that point whose mean Kane energy is 1 eV or more lies 1.43 eV higher.", "Some polarisation reaches 1 per μm at 0.64 eV, and at 1.04 eV all of them do, a spread of 0.40 eV. By axis, it is first reached at 1.04 eV along a, 0.64 eV along b and 0.92 eV along c.", "Up to 8 eV, the mean ε₂, smoothed, has a peak of 28 at 2.2 eV.", "Light of 589 nm lies above the direct gap, so the index there is the real part of a complex one, which we haven't tested and which can change fast with the wavelength. The mean index doesn't rise from 656 nm to 486, where it is 5.20 and 4.16, so it has no Abbe number.", "Sunlight (AM1.5G) offers 67.3 mA/cm² above the band gap of 0.37 eV, of which a film 500 nm thick on a mirror, with no reflection at its front, absorbs 61.0 by direct transitions. With only the radiative loss of a perfect absorber with that gap, a film's efficiency would be 7.3%. That is as uncertain as the absorption near the edge.", "The shift exceeds the gap that it corrects, so the strength of the absorption near the edge is uncertain. Where that absorption is strong, the index is uncertain too, even at long wavelengths. In a magnet one shift for all transitions is crude, and those within an ion's own shell, which colour many such crystals, are missing.", "The remaining notes are on the crystal's structure and ground state.", "Calculated moments can open a gap as narrow as this crystal's in one that is really a metal, as r²SCAN's do in TaSe₂, though a real gap may also be wider."]}, "run_times": {"this_property": ["HSE06 single point with band energies, 3 runs (12 atoms, 54 k-points, spin-polarised): from 75 s (bands at 8 k-points) to 2.3 min (bands at 10 k-points) on 16 vCPUs (AMD EPYC), summing to 5.0 min.", "HSE06 single point (12 atoms, 54 k-points, spin-polarised): 2.7 min on 16 vCPUs (AMD EPYC).", "r²SCAN single point with independent-particle optics (12 atoms, 224 k-points, 59 empty bands, spin-polarised): 43 min on 16 vCPUs (AMD EPYC).", "r²SCAN single point with independent-particle optics (12 atoms, 224 k-points, 1 k-point for the optics, 35 empty bands, spin-polarised): 3.5 min on 4 vCPUs (AMD EPYC).", "Together these used 14 vCPU-hours."]}}